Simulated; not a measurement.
{"formula": "La3NbO7", "space_group": "Cmcm", "property": "point defect", "of": {"defect": "O vacancy", "site": ["O", "16h", 0.1244, 0.3148, 0.5339]}, "method": {"name": "r²SCAN supercell at one k-point, searched from several starting structures in PBEsol, corrected for its size, and set against HSE06's band edges", "program": "VASP 6.6.1, with our DFT code for the band edges and the permittivity, and pydefect 0.10.1 for the correction", "known_error": "Seven anion vacancies' levels were 0.6 eV from measured ones on average; formation energies were 0.5 eV off for Schottky and Frenkel pairs, nearly all in halides, and a like calculation of neutral oxygen vacancies was 0.8 eV off."}, "notes": ["Only the nearest neighbours are listed, so longer bonds may be left out. In such a compound of Nb, HSE06's gap may be too wide as well as too narrow, and the levels' depths err with it. The edges' error also passes into the formation energies of charged states, and of those with a shallow or localised carrier.", "The remaining notes are on the crystal's structure and ground state.", "A measured crystal that otherwise matches it is reported with a distortion to a lower symmetry, which the calculated one lacks.", "In a wide-gap oxide of Ti, V, Nb, Ta, Mo or W, the gap in r²SCAN is typically 0 to 15% below the measured edge of absorption, by our tests."], "caution": "Some of these results are doubtful; see the notes after them.", "values": {"host_band_gap_eV": 4.34, "stable_charges": [2, 1, 0], "further_charges_may_be_stable": true, "transition_levels": [{"charges": "+2/+1", "above_valence_band_eV": 3.63, "below_conduction_band_eV": 0.71, "kind": "electron localised at the defect"}, {"charges": "+1/0", "above_valence_band_eV": null, "below_conduction_band_eV": null}], "formation_energy_with_fermi_level_at_valence_band_top_eV": {"+2": -6.69, "+1": -3.06, "0": null}, "formation_energy_with_fermi_level_in_mid_gap_eV": -2.35, "growth_for_these_energies": {"favours_the_defect": "most", "chemical_potentials_from_elements_at_0_K_eV": {"O": -4.68}, "in_equilibrium_with": ["elemental Nb", "solid La₂O₃ from the Materials Project"]}, "opposite_growth": {"chemical_potentials_from_elements_at_0_K_eV": {"O": -1.1}, "in_equilibrium_with": ["O₂ gas at 1000 K and 1 bar"], "adds_to_formation_energy_eV": 3.58}, "unpaired_electrons": {"+2": 0, "+1": 1}, "capture_of_a_carrier": {"charge_before": 1, "captures": "hole", "zero_phonon_line_eV": 3.63, "relaxation_energy_eV": 0.71, "mean_phonon_energy_meV": 79, "huang_rhys_factor": 8.9, "classical_barrier_to_nonradiative_capture_eV": 3.04, "emission_peak_if_radiative_eV": 2.93, "emission_width_at_300_K_eV": 0.58}}, "structure": {"cell": {"a": 11.195, "b": 7.56, "c": 7.785}, "sites": [["La", "4a", 0, 0, 0], ["La", "8g", 0.2258, 0.3004, 0.25], ["Nb", "4b", 0, 0.5, 0], ["O", "4c", 0, 0.4352, 0.25], ["O", "8g", 0.13, 0.0254, 0.25], ["O", "16h", 0.1244, 0.3148, 0.5339]], "relaxed_in": "r²SCAN", "starting_structure": "a calculated one from the Materials Project"}, "ground_state": {"method": "r²SCAN", "program": "our DFT code", "energy_above_hull_meV_per_atom": 0, "magnetic_order": "none"}, "notes_on_the_results": {"notes": ["The perfect crystal gains by a distortion that a defect or a carrier set off in another calculation, so it is probably unstable at 0 K, and these numbers are for the undistorted form.", "Charges from +2 to 0 were calculated, in a supercell of 66 atoms whose images lie 10.3 Å apart. There, at one mean-value k-point, away from Γ, VASP relaxed six defect structures with PBEsol, and then, with r²SCAN, the best at each charge that the defect held. A relaxation stops, often at its first step in the second functional, once it is predicted to gain under 4 meV more in the first or 8 meV in the second, and that gain is counted. One that runs out of steps may have up to 50 meV left. The size correction (after Kumagai and Oba) uses a static permittivity taken as 34 to over 200 by axis. In our DFT code's perturbation theory with r²SCAN a polar vibration is imaginary, at 51i cm⁻¹, so the crystal has no static permittivity of its own, and that vibration is taken as real and very soft. Of three sites it is on the one that is lowest at a charge of +2, by 0.61 and 1.22 eV in PBEsol. Its other charges were started only there, and on another site its levels may differ.", "Aligned by the mean electrostatic potential, HSE06's valence-band top lies 0.66 eV below r²SCAN's, and its conduction-band bottom 0.37 eV above r²SCAN's, whose gap is 3.31 eV with the supercell's settings. Unless it is said below, a deep level stays put while those edges move, so its depth changes by that edge's shift.", "At the level (+2/+1) the electron is localised on a single Nb (one with 5 O neighbours). Its energy is taken from the orbital that it fills, in the distorted cell with that orbital empty, since r²SCAN would spread it out, and moves with the conduction-band bottom from r²SCAN to HSE06. The level (+1/0) isn't given: a further electron may well be held like the one before it, but this method can't show how deeply. It isn't known whether the defect can turn negative.", "At a charge of +2, one O atom nearby moves 1.2 Å, to lie between two empty sites, and then has 1 Nb at 1.93 Å and 2 La at 2.60 Å. At a charge of +1 the defect has the localised electron. 60% of its orbital is on one Nb, with 16% in all on two more Nb nearby. The first Nb's 5 bonds to O, of 1.89 to 2.03 Å, lengthen by between 0.01 and 0.06 Å.", "At a charge of +1 the defect can capture a hole from the valence-band top, which frees 3.63 eV. The atoms then move, by 2.0 amu^½ Å in mass-weighted distance, and give 0.71 eV to phonons, so the emission peaks at 2.93 eV. Of that relaxation, 0.31 eV is the correction for the cell's size, mostly for the ions' polarisation beyond it. The motion and its forces are only those within the cell. By the forces that set off that motion, the phonons' mean energy is 79 meV, and so the Huang–Rhys factor is 8.9. That makes the band 0.56 eV wide at half its height in the cold, and 0.58 eV at 300 K. The two states' parabolas cross 3.0 eV up, which is the classical barrier to capture without light. Any error in HSE06's gap passes into these energies. Stiff modes rule the phonons' mean energy, so the Huang–Rhys factor is a lower bound. In our tests in GaN, this method's emission peaks were 0.15 to 0.9 eV too low.", "Whether the perfect crystal traps an electron as deeply isn't known.", "These numbers aren't settled, and are only for information. With the Fermi level at the valence-band top, the formation energy came out at 1.28 eV or less at a charge of 0. A bound isn't a run's energy, but that of the next charge with a weakly bound carrier added.", "O₂ is taken as no richer than at 1000 K and 1 bar, and all else is at 0 K. With the Fermi level less than 3.35 eV above the valence-band top its energy is below zero, so it would form until it had pushed the Fermi level back.", "Another form of this crystal is 3 meV per atom lower, so this one may be unstable to a distortion that this supercell can't hold."]}, "run_times": {"this_property": ["Our DFT code, r²SCAN single point (22 atoms, 36 k-points): 13 s on 4 vCPUs (AMD EPYC).", "Our DFT code, HSE06 single point with band energies (22 atoms, 3×3×3 k-mesh, bands at 5 k-points): 2.2 min on 16 vCPUs (AMD EPYC).", "Our DFT code, r²SCAN single point with band energies (22 atoms, 64 k-points, bands at 4 k-points): 24 s on 4 vCPUs (AMD EPYC).", "Our DFT code, r²SCAN DFPT Γ-point phonons, permittivity and Born charges with their ground state (22 atoms, 36 k-points, further k-points of its own for the field's response): 80 s on 16 vCPUs (AMD EPYC).", "pydefect, finite-size charge corrections, 9 runs: 2 to 7 s each on 4 vCPUs, summing to 30 s.", "Its runs, timed or not, include those on the perfect crystal, and any on an element, but not those behind its hull of competing phases."]}}